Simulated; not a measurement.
{"formula": "Sr2CaPd4Ga3", "space_group": "P-4m2", "property": "optical response and colour of a metal", "method": {"name": "r²SCAN", "program": "dft", "known_error": "In our tests on 21 metals, its reflectance near 633 nm missed the measured one by 4 percentage points in the median, but by 19 to 28 in copper, TiN and AuAl₂, and in an earlier test by 38 in VN."}, "notes": ["The spectrum is that of independent particles, without local fields or spin–orbit coupling. The free electrons' damping isn't calculated, but taken as 0.1 eV. The transitions between bands are smeared by 0.1 eV, and their lifetimes, which would smooth peaks and dips, are left out.", "A reflectance is a flat surface's at normal incidence, and the colour is that of its mirror reflection in daylight. They and ε are means over polarisations. The film is free-standing and has that mean ε, and the sunlight is AM1.5G. The sphere is far smaller than the wavelength, and a value for a range is a mean over photon energy.", "The lowest plasmon is taken as the first energy at which ε₁ rises through zero with an ε₂ under 2, or under 5 if that zero is sharp. The strongest peak of energy loss can lie far higher. Over 8 eV ε₁ often grazes zero, so the plasmon can be many eV wide, and another zero could have counted. Its energy hasn't been tested against measurement."], "structure": {"cell": {"a": 4.425, "c": 10.971}, "sites": [["Sr", "2g", 0, 0.5, 0.2714], ["Ca", "1a", 0, 0, 0], ["Pd", "1c", 0.5, 0.5, 0.5], ["Pd", "1d", 0, 0, 0.5], ["Pd", "2g", 0, 0.5, 0.8446], ["Ga", "1b", 0.5, 0.5, 0], ["Ga", "2g", 0, 0.5, 0.6124]], "relaxed_in": "r²SCAN", "starting_structure": "a calculated one from the Alexandria database"}, "values": {"unscreened_plasma_energy_of_free_electrons_eV": 4.06, "least_unscreened_plasma_energy_over_polarisations_eV": 3.63, "polarisation_of_plasmon_and_onset": "across c", "lowest_plasmon_eV": 11.38, "interband_onset_eV": null, "reflectance_percent": {"450 nm": 42, "550 nm": 54, "633 nm": 62, "650 nm": 63}, "permittivity_at_633_nm": {"ε1": -7.7, "ε2": 10}, "interband_ε2": {"0.5 eV": 84, "0.75 eV": 45, "1 eV": 24, "1.25 eV": 21, "1.5 eV": 18, "2 eV": 9.5, "3 eV": 8.1, "5 eV": 4.5}, "plasmonic_quality_−ε1/ε2_at_633_nm": 0.76, "colour_CIELAB": {"L*": 79, "a*": 2, "b*": 12, "C*": 12}, "sunlight_absorbed_by_an_opaque_piece_percent": 37, "daylight_through_a_10_nm_film_percent": 43, "width_of_hyperbolic_range_eV": 0.0, "absorption_of_a_small_sphere_in_water_um2_per_um3": {"400 to 700 nm": 29, "700 to 1350 nm": 6.4}, "mean_interband_ε2_from_800_to_2500_nm": 34}, "ground_state": {"method": "r²SCAN", "program": "dft", "energy_above_hull_meV_per_atom": 50, "magnetic_order": "none"}, "notes_on_the_results": {"notes": ["The free electrons' plasma energy is 4.06 eV (4.3 across c and 3.6 along c). The plasmon is given for light polarised across c, where the crystal conducts best. That polarisation's ε₁ first rises through zero at 4.77 eV, but with an ε₂ of 4.2 that is too damped to count as a plasmon. With such a loss a zero counts only if its width is under a fifth of its energy, and this one's width is 3.99 eV. The lowest zero that is sharp, or has little loss, is the plasmon at 11.38 eV.", "For light polarised across c, the ε₂ of the transitions between bands is already over 1 at 0.3 eV, the lowest energy that is looked at, so no onset is given. A clear window, in which it stays under 1 just above the plasmon, is looked for only where the plasmon lies under 5 eV.", "At 633 nm, by axis, ε is −5.6 + 11i across c and −12 + 9.4i along c. Depending on the polarisation, it reflects 57% across c and 73% along c, a contrast of 16 points.", "The absorption of a small sphere of it in water has no strong, clear peak between 0.5 and 5 eV, but rises to 78 μm² per μm³ by 5 eV. The sphere's plasmon needs ε₁ near −3.5 and a small ε₂.", "From 5.82 eV to 6.39 eV, ε₁ is negative for one polarisation and positive for another, and that is the widest of several such stretches. But to count as hyperbolic it has to be larger in size than ε₂ in both, and no such range is 0.05 eV wide. Within that stretch it comes nearest at 6.04 eV, where ε is 0.48 + 3.5i across c and −0.71 + 2.5i along c."]}, "run_times": {"this_property": ["r²SCAN single point with independent-particle optics (10 atoms, 294 k-points, 147-point k-mesh for the optics, 171 bands, k·p interpolation between the k-points): 2.0 min on 4 vCPUs (AMD EPYC)."]}}